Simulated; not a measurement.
{"formula": "ScHf5Zr3", "space_group": "P6_3/mcm", "property": "orbital make-up of the electronic states", "method": {"name": "r²SCAN, with Löwdin's projections of the states", "program": "our DFT code", "known_error": "In our tests on 61 crystals, our DFT code and VASP agreed within 0.05 eV on a centre and 1 point on a share nine times in ten, but another choice of orbitals often changes a share by 10 to 60% of itself, and typically moves a centre by 0.1 eV, or by 0.3 for an early metal's d and 0.7 for a metal's p."}, "notes": ["Our DFT code projects the states on free atoms' orbitals, made orthogonal by Löwdin's method, and our own script averages over energy, so counts and shares are approximate.", "A shell's centre is the mean energy of the middle 80% of its filled states, over all its element's atoms, and its marks are the means around their 10% and 90% points. Its count includes its share of the bonds, so a formally empty shell has one too.", "Energies are from the Fermi level, and states are counted down to −17 eV. A shell may have gaps between its marks, so its centre is a mean and needn't be a level. Weight in a distant band can pull a mark far out, and the centre too.", "Densities of states are of both spins, and are converged to about 5%, except beside narrow peaks and in dips. Those at the Fermi level are averaged over about 0.1 eV, so beside a steep edge they take in its tail.", "The rest of the states lies in shells that aren't named, such as most elements' outer s, or in no orbital, as between the atoms. Most metals' empty p shells aren't projected on, so their neighbours' counts and shares take in part of that weight.", "The d shell of Sc is wide enough to take in part of the neighbours' states, so its weight in the filled states and at the Fermi level can be too high.", "These states are calculated without spin–orbit coupling, which would split Hf 5d."], "values": {"filled_shells": {"Sc 3d": {"electrons_per_atom": 1.7, "centre_eV": -1.19, "lower_mark_eV": -2.7, "upper_mark_eV": -0.4}, "Hf 5d": {"electrons_per_atom": 3.0, "centre_eV": -1.5, "lower_mark_eV": -3.0, "upper_mark_eV": -0.4}, "Zr 4d": {"electrons_per_atom": 3.3, "centre_eV": -1.43, "lower_mark_eV": -3.0, "upper_mark_eV": -0.4}}, "states_at_the_fermi_level_per_eV_per_atom": 0.55, "mean_states_per_eV_per_atom_in_ranges_from_the_fermi_level": {"−1.5 to 0 eV": 1.18, "−0.3 to 0 eV": 0.67, "0 to 0.3 eV": 0.57, "0 to 1.5 eV": 1.01}, "shares_at_the_fermi_level_percent": {"Hf 5d": 47, "Zr 4d": 32, "Sc 3d": 5, "the rest": 16}, "states_at_the_fermi_level_per_eV_per_atom_of_its_element": {"Sc 3d": 0.26, "Hf 5d": 0.46, "Zr 4d": 0.52}}, "structure": {"cell": {"a": 8.641, "c": 6.239}, "sites": [["Sc", "2b", 0, 0, 0], ["Hf", "4d", "1/3", "2/3", 0], ["Hf", "6g", 0.3373, 0, 0.25], ["Zr", "6g", 0.664, 0, 0.25]], "relaxed_in": "r²SCAN", "starting_structure": "a calculated one from the Alexandria database"}, "ground_state": {"method": "r²SCAN", "program": "our DFT code", "energy_above_hull_meV_per_atom": 17, "magnetic_order": "none"}, "notes_on_the_results": {"notes": ["Within 1.5 eV of the Fermi level the density of states, per eV and atom and averaged over about 0.1 eV, is highest (1.61) at −0.85 eV. It stays above half of that from −2.43 to −0.23 eV, which reaches beyond those 1.5 eV. Within 1.5 eV of the Fermi level it is lowest (0.55) at the Fermi level."]}, "run_times": {"this_property": ["Our DFT code, r²SCAN single point with density of states (18 atoms, 150 k-points, 891-point k-mesh for the density of states): 2.0 min on 16 vCPUs (Intel Xeon)."]}}